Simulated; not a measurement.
{"formula": "SiO2", "space_group": "P-1", "property": "surface energy and band edges", "of": {"face": "(0 1 0)", "termination": "O, with Si at 0.79 Å beneath it as cut"}, "method": {"name": "r²SCAN on a slab, with HSE06 for the band edges that are marked so", "program": "dft", "known_error": "In our tests on ten faces, ionisation energies were on average 0.4 eV off in HSE06 and 0.8 in r²SCAN, and up to 1.1 and 1.7 too low (MgO), and seven faces' affinities 0.3 and 0.4 eV off on average, and up to 0.9 and 1.2; the surface energy is untested."}, "notes": ["The cut parts groups that share a corner in the crystal, and leaves the bridging O on only one of them. Such a face may bond again in a way that wasn't found, and lie much lower.", "The band edges are the crystal's own, and leave out the face's states in the gap.", "The cut breaks 2.7 Si–O (1.61 Å) bonds per nm², for the two new faces together.", "The slab is bare and stoichiometric. A learned potential (PET-OMat) chose its cut and starting positions, from which r²SCAN relaxed it, with its middle held. A reconstruction may have been missed.", "The remaining notes are on the crystal's structure and ground state.", "The gap in r²SCAN is typically 20 to 30% too narrow, by our tests."], "caution": "Some of these results are doubtful; see the notes after them.", "structure": {"cell": {"a": 5.032, "b": 12.697, "c": 14.832, "alpha": 103.11, "beta": 91.11, "gamma": 100.7}, "sites": [["Si", "2i", 0.1125, 0.097, 0.1444], ["Si", "2i", 0.1384, 0.1469, 0.9427], ["Si", "2i", 0.2225, 0.5282, 0.3913], ["Si", "2i", 0.2284, 0.5822, 0.8704], ["Si", "2i", 0.2994, 0.7154, 0.0724], ["Si", "2i", 0.3289, 0.7824, 0.7717], ["Si", "2i", 0.341, 0.5578, 0.1988], ["Si", "2i", 0.3392, 0.6112, 0.5965], ["O", "2i", 0.0174, 0.7586, 0.0744], ["O", "2i", 0.0179, 0.0318, 0.8704], ["O", "2i", 0.0524, 0.8291, 0.7829], ["O", "2i", 0.0946, 0.4584, 0.1505], ["O", "2i", 0.0992, 0.5223, 0.6245], ["O", "2i", 0.1011, 0.1331, 0.0473], ["O", "2i", 0.2873, 0.6168, 0.49], ["O", "2i", 0.2972, 0.617, 0.9812], ["O", "2i", 0.3173, 0.5885, 0.3098], ["O", "2i", 0.3343, 0.6674, 0.1625], ["O", "2i", 0.331, 0.6876, 0.828], ["O", "2i", 0.3533, 0.7319, 0.6627], ["O", "2i", 0.3768, 0.427, 0.3903], ["O", "2i", 0.3778, 0.4828, 0.8253], ["O", "2i", 0.4203, 0.1178, 0.1867], ["O", "2i", 0.4558, 0.1826, 0.9276]], "relaxed_in": "r²SCAN", "starting_structure": "a calculated one from the Materials Project", "slab": {"atoms": 96, "thickness_A": 24.3, "surface_cell": {"a": 5.03, "b": 14.83, "gamma": 88.9}}}, "values": {"surface_energy_J_per_m2": 1.25, "ionisation_energy_eV": 9.85, "electron_affinity_eV": 3.26, "ionisation_energy_hse06_eV": 10.75, "electron_affinity_hse06_eV": 3.07, "gap_at_face_eV": 1.33, "filled_surface_states_above_valence_top_eV": 3.65, "empty_surface_states_below_conduction_bottom_eV": 1.61, "tensile_surface_stress_averaged_over_directions_N_per_m": -0.2, "outer_atoms_move_out_from_slab_middle_A": {"O": 0.06}}, "measured": ["Measured on SiO2 (phase not stated): electron affinity 0.9 eV.", "Measured on SiO2 (amorphous): electron affinity 0.9 eV (298 K).", "Measured on SiO2 (amorphous): ionisation energy 9.4 eV.", "Measured on SiO2 (amorphous): mean surface energy 0.26 J/m² (siloxane (Si-O-Si) surface).", "Measured on SiO2 (amorphous): mean surface energy 0.259 J/m² (296 K, heat of solution).", "Measured on SiO2 (amorphous): mean surface energy 0.27 J/m² (surface enthalpy)."], "ground_state": {"method": "r²SCAN", "program": "dft", "energy_above_hull_meV_per_atom": 16, "magnetic_order": "none"}, "notes_on_the_results": {"notes": ["The face's states suggest that broken Si–O bonds are left dangling, and a face that rebonds can have a far lower energy and other band edges.", "The gap is wider than any in our tests, so the band edges may be off by more than in those.", "The surface stress isn't converged with thickness: a thinner slab gives 0.2 N/m.", "Another cut of this face, which the learned potential puts about as low or lower, wasn't calculated to the end or failed a check.", "The remaining notes are on the crystal's structure and ground state.", "The crystal lies 16 meV per atom above another structure of this formula, a measured one (COD 9005017) in space group P3_221."]}, "run_times": {"this_property": ["The learned potential PET-OMat, first guess at the structure, which DFT may not use (48 atoms): 20 s on 4 vCPUs (Intel Xeon).", "The learned potential PET-OMat, screening and relaxations of candidate slabs, 4 runs: from 4.0 min (at most 128 atoms, 1 face) to 17 min (at most 200 atoms, 6 faces) on 16 vCPUs, summing to 42 min.", "r²SCAN relaxation in a fixed cell, 7 runs (cell with vacuum): from 20 s (48 atoms, 8 k-points, 5 steps) to 2.7 min (96 atoms, 8 k-points, 7 steps) on 16 vCPUs, summing to 6.9 min.", "r²SCAN single point, 16 runs: from 9 s (48 atoms, 16 k-points) to 4.0 min (48 atoms, 264 k-points) on 16 vCPUs, summing to 12 min.", "r²SCAN single point with band energies, 5 runs: from 7 s (48 atoms, 8 k-points, bands at 1 k-point) to 1.9 min (96 atoms, 8 k-points, bands at 22 k-points, cell with vacuum) on 16 vCPUs, summing to 4.9 min.", "HSE06 single point (48 atoms, 8 k-points): 38 s on 32 vCPUs (Intel Xeon).", "HSE06 single point, 3 runs (48 atoms, 3 k-points, cell with vacuum): 26 to 34 s each on 16 vCPUs (AMD EPYC), summing to 93 s.", "Together these used 18 vCPU-hours.", "These runs were for 5 cuts of its faces together."]}}